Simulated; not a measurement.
{"formula": "Nb2VMo3", "space_group": "P4/mmm", "property": "orbital make-up of the electronic states", "method": {"name": "r²SCAN, with Löwdin's projections of the states", "program": "our DFT code", "known_error": "In our tests on 61 crystals, our DFT code and VASP agreed within 0.05 eV on a centre and 1 point on a share nine times in ten, but another choice of orbitals often changes a share by 10 to 60% of itself, and typically moves a centre by 0.1 eV, or by 0.3 for an early metal's d and 0.7 for a metal's p."}, "notes": ["Our DFT code projects the states on free atoms' orbitals, made orthogonal by Löwdin's method, and our own script averages over energy, so counts and shares are approximate.", "A shell's centre is the mean energy of the middle 80% of its filled states, over all its element's atoms, and its marks are the means around their 10% and 90% points. Its count includes its share of the bonds, so a formally empty shell has one too.", "Energies are from the Fermi level, and states are counted down to −17 eV. A shell may have gaps between its marks, so its centre is a mean and needn't be a level. Weight in a distant band can pull a mark far out, and the centre too.", "Densities of states are of both spins, and are converged to about 5%, except beside narrow peaks and in dips. Those at the Fermi level are averaged over about 0.1 eV, so beside a steep edge they take in its tail.", "The rest of the states lies in shells that aren't named, such as most elements' outer s, or in no orbital, as between the atoms. Most metals' empty p shells aren't projected on, so their neighbours' counts and shares take in part of that weight."], "values": {"filled_shells": {"Nb 4d": {"electrons_per_atom": 4.2, "centre_eV": -2.16, "lower_mark_eV": -3.9, "upper_mark_eV": -0.5}, "V 3d": {"electrons_per_atom": 3.8, "centre_eV": -1.52, "lower_mark_eV": -3.3, "upper_mark_eV": -0.4}, "Mo 4d": {"electrons_per_atom": 5.3, "centre_eV": -2.04, "lower_mark_eV": -3.7, "upper_mark_eV": -0.5}}, "states_at_the_fermi_level_per_eV_per_atom": 0.61, "mean_states_per_eV_per_atom_in_ranges_from_the_fermi_level": {"−1.5 to 0 eV": 1.3, "−0.3 to 0 eV": 0.84, "0 to 0.3 eV": 0.53, "0 to 1.5 eV": 0.53}, "shares_at_the_fermi_level_percent": {"Mo 4d": 43, "Nb 4d": 21, "V 3d": 17, "the rest": 19}, "states_at_the_fermi_level_per_eV_per_atom_of_its_element": {"Nb 4d": 0.39, "V 3d": 0.63, "Mo 4d": 0.52}}, "structure": {"cell": {"a": 3.169, "c": 9.503}, "sites": [["Nb", "2g", 0, 0, 0.3294], ["V", "1a", 0, 0, 0], ["Mo", "1d", 0.5, 0.5, 0.5], ["Mo", "2h", 0.5, 0.5, 0.1578]], "relaxed_in": "r²SCAN", "starting_structure": "a calculated one from the Alexandria database"}, "ground_state": {"method": "r²SCAN", "program": "our DFT code", "energy_above_hull_meV_per_atom": 29, "magnetic_order": "none"}, "notes_on_the_results": {"notes": ["Within 1.5 eV of the Fermi level the density of states, per eV and atom and averaged over about 0.1 eV, is highest (1.75) at −0.65 eV. It stays above half of that from −2.43 to −0.18 eV, which reaches beyond those 1.5 eV. Within 1.5 eV of the Fermi level it is lowest (0.42) at +1.10 eV."]}, "run_times": {"this_property": ["Our DFT code, r²SCAN single point with density of states (6 atoms, 484 k-points, 3,087-point k-mesh for the density of states): 30 s on 4 vCPUs (AMD EPYC)."]}}